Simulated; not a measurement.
{"formula": "SrHf(AsO4)2", "space_group": "C2/m", "property": "effective masses", "method": {"name": "r²SCAN without spin–orbit coupling or phonons, as the bare bands' conductivity masses, averaged over each edge's carriers at 300 K", "program": "The DFT code and BoltzTraP2 26.3.1", "known_error": "We have no test on bands as narrow as its holes', whose masses depend strongly on the functional, and whose real carriers often hop as small polarons, while in our tests the electrons' masses of 12 semiconductors were 8% off HSE06's."}, "notes": ["A carrier's mass is the harmonic mean over directions.", "The distance to the next band is the least at one k-point, among the states within 0.1 eV of the edge.", "Values are capped at 50 mₑ. A heavier mass is only rough, and the interpolation's noise can make it far too light.", "Coordinates of k are in the reciprocal axes of the conventional cell.", "The remaining notes are on the crystal's structure and ground state.", "The gap in r²SCAN is typically 20 to 30% too narrow, by our tests."], "structure": {"cell": {"a": 8.433, "b": 5.583, "c": 7.578, "beta": 92.24}, "sites": [["Sr", "2a", 0, 0, 0], ["Hf", "2c", 0, 0, 0.5], ["As", "4i", 0.3667, 0, 0.7268], ["O", "4i", 0.2374, 0, 0.5525], ["O", "4i", 0.2939, 0, 0.9258], ["O", "8j", 0.0193, 0.2503, 0.296]], "relaxed_in": "r²SCAN", "starting_structure": "a calculated one, made by putting other elements into a structure from the Materials Project or the Crystallography Open Database and relaxing it with the learned potential PET-OMat"}, "values": {"electron_mass_mₑ": 0.9, "electron_masses_by_direction_mₑ": {"along b": 0.51, "along a": 0.9, "normal to the ab plane": 4.0}, "electron_density_of_states_mass_mₑ": 1.5, "effective_density_of_conduction_states_at_300_K_per_cm3": 4.8e+19, "conduction_bottom_at": "zone-boundary point k = (1, 0, 0)", "distance_to_the_next_conduction_band_eV": 0.8, "hole_mass_mₑ": 4.8, "hole_masses_by_direction_mₑ": {"along b": 2.0, "at 21° from c": 9.6, "at 20° from [101]": "over 50"}, "hole_density_of_states_mass_mₑ": 7.4, "effective_density_of_valence_states_at_300_K_per_cm3": 5.1e+20, "valence_top_at": "zone-boundary point k = (1, 0, 0)", "distance_to_the_next_valence_band_eV": 0.17}, "ground_state": {"method": "r²SCAN", "program": "dft", "energy_above_hull_meV_per_atom": 7, "magnetic_order": "none"}, "notes_on_the_results": {"notes": ["Holes, whose edge lies at the zone-boundary point k = (1, 0, 0): 1.97 mₑ along b, 9.59 at 21° from c and 54 at 20° from [101], with a harmonic mean of 4.76. Their density-of-states mass, with all bands and valleys, is 7.42 mₑ. At the edge's own wavevector, the next band lies 0.31 eV lower. Among the states within 0.1 eV of the edge, that vertical distance falls to about 0.17 eV."]}, "run_times": {"this_property": ["r²SCAN single point with band energies (12 atoms, 48 k-points, bands at 86 k-points): 14 s on 4 vCPUs (AMD EPYC).", "r²SCAN single point with band energies, 4 runs (12 atoms, 48 k-points): from 9 s (bands at 256 k-points) to 15 s (bands at 320 k-points) on 16 vCPUs (AMD EPYC), summing to 48 s.", "BoltzTraP2, band interpolation and Boltzmann transport (12 atoms, 4 bands, 596 irreducible k-points): 6 s on 4 vCPUs (AMD EPYC).", "Together these used 14 vCPU-minutes."]}}